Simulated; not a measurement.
{"formula": "Cs2CuNbSe4", "space_group": "Fddd", "property": "the gap and the moments in a hybrid functional", "method": {"name": "a hybrid functional, starting from the crystal as relaxed in r²SCAN+rVV10", "program": "dft", "settings": {"hybrid": "r2SCAN0"}, "run_in": "r²SCAN0", "as_run": ["The DFT code calculated the crystal as relaxed in r²SCAN+rVV10, with no atom moved, in r²SCAN0, which has 25% exact exchange at every range, with the rest of exchange and correlation from r²SCAN."], "in_general": "Bands and any moments are made self-consistent in the hybrid from the ground state's magnetic order, with atoms held and without spin–orbit coupling. The less a crystal screens, the more exact exchange it needs. In our tests against 125 nonmagnetic solids' measured gaps, HSE06 was mostly nearer where PBE0 gave under 5 eV, which averaged 0.5 too wide. PBE0 was nearer above. Beyond 6.5 eV both fell short. The DFT code gives the levels and the moments, and our own scripts find the band edges among them."}, "notes": ["The DFT code calculated the crystal as relaxed in r²SCAN+rVV10, with no atom moved, in r²SCAN0, which has 25% exact exchange at every range, with the rest of exchange and correlation from r²SCAN."], "values": {"band_gap_by_r²SCAN0_in_eV": 3.42}, "structure": {"origin_choice": 2, "cell": {"a": 5.773, "b": 14.454, "c": 25.259}, "sites": [["Cs", "16g", 0.125, 0.125, 0.4461], ["Cu", "8a", 0.125, 0.125, 0.125], ["Nb", "8b", 0.125, 0.125, 0.625], ["Se", "32h", 0.1219, 0.2796, 0.9295]], "relaxed_in": "r²SCAN+rVV10", "starting_structure": "a measured one from the Crystallography Open Database"}, "notes_on_the_results": {"notes": ["Band gap (r²SCAN0): 3.42 eV, indirect, from a point near k = (0.57, 0.08, 0.08) to Γ. The least direct gap is 3.79 eV, at a point near k = (0.47, 0, 0). r²SCAN+rVV10's own gap is 1.87 eV, and its least direct gap is 2.24 eV. Here k is in the reciprocal axes of the conventional cell."]}, "run_times": {"this_calculation": ["r²SCAN0 single point with band energies (16 atoms, 24 k-points, bands at 2 k-points): 93 s on 32 vCPUs (Intel Xeon)."]}}